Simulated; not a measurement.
{"formula": "SrPd4Si2", "space_group": "P4_2/mnm", "property": "optical response and colour of a metal", "method": {"name": "r²SCAN", "program": "dft", "known_error": "In our tests on 21 metals, its reflectance near 633 nm missed the measured one by 4 percentage points in the median, but by 19 to 28 in copper, TiN and AuAl₂, and in an earlier test by 38 in VN."}, "notes": ["The spectrum is that of independent particles, without local fields or spin–orbit coupling. The free electrons' damping isn't calculated, but taken as 0.1 eV. The transitions between bands are smeared by 0.1 eV, and their lifetimes, which would smooth peaks and dips, are left out.", "A reflectance is a flat surface's at normal incidence, and the colour is that of its mirror reflection in daylight. They and ε are means over polarisations. The film is free-standing and has that mean ε, and the sunlight is AM1.5G. The sphere is far smaller than the wavelength, and a value for a range is a mean over photon energy.", "The lowest plasmon is taken as the first energy at which ε₁ rises through zero with an ε₂ under 2, or under 5 if that zero is sharp. The strongest peak of energy loss can lie far higher. Over 8 eV ε₁ often grazes zero, so the plasmon can be many eV wide, and another zero could have counted. Its energy hasn't been tested against measurement."], "structure": {"cell": {"a": 7.942, "c": 3.766}, "sites": [["Sr", "2a", 0, 0, 0], ["Pd", "8i", 0.1727, 0.5789, 0], ["Si", "4f", 0.2718, 0.2718, 0]], "relaxed_in": "r²SCAN", "starting_structure": "a calculated one from the Alexandria database"}, "values": {"unscreened_plasma_energy_of_free_electrons_eV": 4.3, "least_unscreened_plasma_energy_over_polarisations_eV": 3.77, "polarisation_of_plasmon_and_onset": "along c", "lowest_plasmon_eV": 14.19, "interband_onset_eV": null, "reflectance_percent": {"450 nm": 51, "550 nm": 57, "633 nm": 64, "650 nm": 64}, "permittivity_at_633_nm": {"ε1": -10, "ε2": 16}, "interband_ε2": {"0.5 eV": 61, "0.75 eV": 38, "1 eV": 35, "1.25 eV": 26, "1.5 eV": 30, "2 eV": 15, "3 eV": 8.5, "5 eV": 5.3}, "plasmonic_quality_−ε1/ε2_at_633_nm": 0.64, "colour_CIELAB": {"L*": 81, "a*": 3, "b*": 6, "C*": 7}, "sunlight_absorbed_by_an_opaque_piece_percent": 37, "daylight_through_a_10_nm_film_percent": 33, "width_of_hyperbolic_range_eV": 0.0, "absorption_of_a_small_sphere_in_water_um2_per_um3": {"400 to 700 nm": 23, "700 to 1350 nm": 5.0}, "mean_interband_ε2_from_800_to_2500_nm": 36}, "ground_state": {"method": "r²SCAN", "program": "dft", "energy_above_hull_meV_per_atom": 45, "magnetic_order": "none"}, "notes_on_the_results": {"notes": ["The free electrons' plasma energy is 4.30 eV (3.8 across c and 5.2 along c). The plasmon is given for light polarised along c, where the crystal conducts best. That polarisation's ε₁ first rises through zero at 5.29 eV, but with an ε₂ of 4.8 that is too damped to count as a plasmon. With such a loss a zero counts only if its width is under a fifth of its energy, and this one's width is more than that energy. The lowest zero that is sharp, or has little loss, is the plasmon at 14.19 eV.", "For light polarised along c, the ε₂ of the transitions between bands is already over 1 at 0.3 eV, the lowest energy that is looked at, so no onset is given. A clear window, in which it stays under 1 just above the plasmon, is looked for only where the plasmon lies under 5 eV.", "At 633 nm, by axis, ε is −6.6 + 14i across c and −17 + 18i along c. Depending on the polarisation, it reflects 59% across c and 73% along c, a contrast of 14 points.", "The absorption of a small sphere of it in water has no strong, clear peak between 0.5 and 5 eV, but rises to 67 μm² per μm³ by 5 eV. The sphere's plasmon needs ε₁ near −3.5 and a small ε₂.", "From 4.32 eV to 5.28 eV, ε₁ is negative for one polarisation and positive for another, and that is the widest of several such stretches. But to count as hyperbolic it has to be larger in size than ε₂ in both, and no such range is 0.05 eV wide. Within that stretch it comes nearest at 4.72 eV, where ε is 0.58 + 5.3i across c and −0.56 + 5.0i along c."]}, "run_times": {"this_property": ["r²SCAN single point with independent-particle optics (14 atoms, 252 k-points, 63-point k-mesh for the optics, 214 bands, k·p interpolation between the k-points): 2.6 min on 4 vCPUs (AMD EPYC)."]}}